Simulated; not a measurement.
{"formula": "Sr2GeO4", "space_group": "P2_1/m", "property": "effective masses", "method": {"name": "r²SCAN without spin–orbit coupling or phonons, as the bare bands' conductivity masses, averaged over each edge's carriers at 300 K", "program": "The DFT code and BoltzTraP2 26.3.1", "known_error": "We have no test on bands as narrow as its holes', whose masses depend strongly on the functional, and whose real carriers often hop as small polarons, while in our tests the electrons' masses of 12 semiconductors were 8% off HSE06's."}, "notes": ["A carrier's mass is the harmonic mean over directions.", "The distance to the next band is the least at one k-point, among the states within 0.1 eV of the edge.", "Values are capped at 50 mₑ. A heavier mass is only rough, and the interpolation's noise can make it far too light.", "The remaining notes are on the crystal's structure and ground state.", "The gap in r²SCAN is typically 20 to 30% too narrow, by our tests."], "values": {"electron_mass_mₑ": 0.44, "electron_masses_by_direction_mₑ": {"along b": 0.41, "at 8° from a": 0.45, "at 8° from the normal to the ab plane": 0.47}, "electron_density_of_states_mass_mₑ": 0.44, "effective_density_of_conduction_states_at_300_K_per_cm3": 7.2e+18, "conduction_bottom_at": "Γ", "distance_to_the_next_conduction_band_eV": 2.0, "hole_mass_mₑ": 3.0, "hole_masses_by_direction_mₑ": {"along b": 1.2, "along [101]": 6.1, "at 11° from [10−1]": "over 50"}, "hole_density_of_states_mass_mₑ": 6.2, "effective_density_of_valence_states_at_300_K_per_cm3": 3.9e+20, "valence_top_at": "Γ", "distance_to_the_next_valence_band_eV": 0.28}, "structure": {"cell": {"a": 5.731, "b": 5.858, "c": 6.951, "beta": 109.32}, "sites": [["Sr", "2e", 0.1838, 0.25, 0.0312], ["Sr", "2e", 0.2893, 0.25, 0.5703], ["Ge", "2e", 0.7483, 0.25, 0.2015], ["O", "2e", 0.5494, 0.25, 0.3467], ["O", "2e", 0.5825, 0.25, 0.938], ["O", "4f", 0.0442, 0.5176, 0.7417]], "relaxed_in": "r²SCAN", "starting_structure": "a calculated one from the Open Quantum Materials Database"}, "ground_state": {"method": "r²SCAN", "program": "dft", "energy_above_hull_meV_per_atom": 71, "magnetic_order": "none"}, "notes_on_the_results": {"notes": ["Holes, whose edge lies at Γ: 1.21 mₑ along b, 6.08 along [101] and 120 at 11° from [10−1], with a harmonic mean of 3.01. Their density-of-states mass, with all bands and valleys, is 6.20 mₑ. At the edge's own wavevector, the next band lies 0.40 eV lower. Among the states within 0.1 eV of the edge, that vertical distance falls to about 0.28 eV.", "The remaining notes are on the crystal's structure and ground state.", "The crystal lies 71 meV per atom above another structure of this formula, one from the Materials Project in space group Pna2_1."]}, "run_times": {"this_property": ["r²SCAN single point with band energies, 5 runs (14 atoms, 48 k-points): from 9 s (bands at 77 k-points) to 15 s (bands at 254 k-points) on 16 vCPUs (AMD EPYC), summing to 60 s.", "BoltzTraP2, band interpolation and Boltzmann transport (14 atoms, 5 bands, 554 irreducible k-points): 11 s on 4 vCPUs (AMD EPYC).", "Together these used 17 vCPU-minutes."]}}